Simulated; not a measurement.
{"formula": "CsCaCrF6", "space_group": "Imma", "property": "refractive index and optical absorption", "method": {"name": "r²SCAN+U by independent particles, moved to HSE06's gap, without excitons, local fields, phonons or spin–orbit coupling", "program": "dft", "known_error": "We have no test on magnets, and in our tests on 54 other crystals with direct gaps over 1.2 eV, it missed the refractive index measured below the gap by 3% on average."}, "notes": ["In a magnet one shift for all transitions is crude, and those within an ion's own shell, which colour many such crystals, are missing.", "The onsets share the error of HSE06's gap. In our tests on 44 magnetic insulators of 3d metals, HSE06 missed the measured gap, mostly an edge of absorption, by 0.7 eV on average, and was usually too wide.", "The remaining notes are on the crystal's structure and ground state.", "In our tests on five chlorides and bromides, the gap in r²SCAN with a U was up to 1.5 eV too narrow. We have tested no fluoride, whose gap may be several eV too narrow.", "r²SCAN+U can choose the wrong magnetic order, or give one to a crystal that really has none."], "values": {"refractive_index_at_long_wavelengths": 1.46, "electronic_permittivity": 2.14, "refractive_index_at_589_nm": 1.47, "refractive_index_at_589_nm_by_polarisation": {"along a": 1.46, "along b": 1.48, "along c": 1.47}, "birefringence_at_long_wavelengths": 0.01, "birefringence_at_589_nm": 0.011, "abbe_number": 80, "onset_of_direct_absorption_at_1_per_μm_eV": 6.95, "onset_above_band_gap_eV": 1.54, "onset_of_direct_absorption_at_10_per_μm_eV": 6.99, "direct_absorption_at_589_nm_per_μm": 0, "efficiency_of_an_ideal_solar_cell_0.5_μm_thick_by_direct_absorption_percent": 0.0}, "structure": {"cell": {"a": 7.591, "b": 7.841, "c": 10.49}, "sites": [["Cs", "4e", 0, 0.25, 0.6066], ["Ca", "4a", 0, 0, 0], ["Cr", "4c", 0.25, 0.25, 0.25], ["F", "4e", 0, 0.25, 0.2712], ["F", "4e", 0, 0.25, 0.9018], ["F", "16j", 0.2329, 0.0789, 0.1223]], "relaxed_in": "r²SCAN+U (U = 1 eV on Cr)", "starting_structure": "a calculated one from the Alexandria database"}, "ground_state": {"method": "r²SCAN+U", "program": "dft", "energy_above_hull_meV_per_atom": 14, "magnetic_order": "antiferromagnetic"}, "notes_on_the_results": {"notes": ["Every transition is moved up by 1.82 eV, which makes the least direct gap 5.41 eV, as in HSE06. That is also its band gap.", "The transition across r²SCAN+U's least direct gap, at Γ, is forbidden or nearly so: its Kane energy 2|p|²/m is under 0.01 eV. No transition at that point up to 3.0 eV higher has a mean Kane energy of 1 eV.", "Direct absorption that is under 1 per μm, but can still matter in a thick piece, begins at the least direct gap of 5.41 eV.", "Some polarisation reaches 1 per μm at 6.94 eV, and each has done so by 7.85 eV. But they don't all reach it at once until 8.06 eV. By axis, it is first reached at 6.94 eV along a, 7.85 eV along b and 7.63 eV along c.", "Up to 12 eV, the mean ε₂, smoothed by 0.1 eV, has 5 peaks, of which the lowest in energy and the most prominent are 0.28 at 7.0 eV, 2.1 at 9.7 eV, 1.6 at 10.7 eV and 2.0 at 11.4 eV."]}, "run_times": {"this_property": ["HSE06 single point with band energies (18 atoms, 16 k-points, bands at 2 k-points, spin-polarised): 34 s on 16 vCPUs (Intel Xeon).", "r²SCAN+U single point with independent-particle optics (18 atoms, 5×5×5 k-mesh, 158 bands, k·p interpolation between the k-points, spin-polarised): 1.8 min on 16 vCPUs (Intel Xeon).", "r²SCAN+U single point with independent-particle optics (18 atoms, 5×5×5 k-mesh, 1 k-point for the optics, 55 empty bands, spin-polarised): 59 s on 16 vCPUs (Intel Xeon).", "Together these used 54 vCPU-minutes."]}}